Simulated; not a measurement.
{"formula": "Li4Cu2GaGe", "space_group": "P-4m2", "property": "relaxed structure and formation energy", "method": {"name": "r²SCAN", "program": "dft", "known_error": "On alloys and other crystals with few anions or none in our tests, it missed measured formation enthalpies by 0.05 eV per atom and volumes by 1.5% on average. Its competing phases and elements may have used any of our builds. Put on one zero, their energies agreed within 0.13 meV per atom in nine of ten, but about one magnetic run in fifty ended in another state."}, "notes": ["A learned potential took the relaxation's first steps, and DFT finished it. No distortion of lower symmetry was looked for, except any that an order of spins or orbitals brings, so the crystal may be unstable against one.", "The hull is built from a list of measured and predicted phases of these elements, in the same method. Most of those were relaxed by a learned potential and then loosely by DFT, which in a few left the potential's cell as it was.", "In our tests the cohesive energies of 22 transition metals missed by 0.4 eV per atom on average, and a compound carries its elements' errors in proportion.", "The states at the Fermi level are averaged over about 0.1 eV.", "A label such as Li1 counts that element's sites, in the structure's order.", "The formation energy is relative to bcc Li, fcc Cu, α-Ga and diamond Ge.", "Our list of phases has no other structure of this formula, so none was compared."], "values": {"formation_energy_eV_per_atom": -0.292, "energy_above_hull_meV_per_atom": 6, "cohesive_energy_eV_per_atom": 2.89, "band_gap_eV": 0.0, "states_at_fermi_level_per_eV_per_atom": 0.26, "unenhanced_sommerfeld_coefficient_mJ_per_K2_per_mol_of_atoms": 0.62, "density_g_per_cm3": 4.73, "volume_Å3_per_atom": 13.04, "magnetic_order": "none", "dimensions_of_bonding": 3, "is_polar": false, "nearest_neighbours_Å": {"Cu–Ge": 2.55, "Li–Cu": 2.55, "Li–Li": 2.56, "Li–Ga": 2.58}, "neighbours": {"Li1": "4 Li at 2.58 Å, 4 Cu at 2.58 Å, 4 Ga at 2.96 Å and 2 Ge at 2.98 Å", "Li2": "4 Cu at 2.55 Å, 4 Li at 2.56 Å, 4 Ge at 2.96 Å and 2 Ga at 2.98 Å", "Li3": "4 Li (2 at 2.56 and 2 at 2.58 Å), 2 Ge at 2.56 Å, 2 Ga at 2.58 Å and 6 Cu (1 at 2.93, 4 at 2.96 and 1 at 3.03 Å)", "Cu": "10 Li (4 at 2.55 to 2.58 and 6 at 2.93 to 3.03 Å), 2 Ge at 2.55 Å and 2 Ga at 2.58 Å", "Ga": "10 Li (4 at 2.58, 4 at 2.96 and 2 at 2.98 Å) and 4 Cu at 2.58 Å", "Ge": "4 Cu at 2.55 Å and 10 Li (4 at 2.56, 4 at 2.96 and 2 at 2.98 Å)"}, "lowest_mixture_of_other_formulas": [{"formula": "Li5Cu2Ge2", "space_group": "P-3m1", "share_of_atoms": 0.487, "formation_energy_eV_per_atom": -0.32, "structure_is_from": "the Materials Project"}, {"formula": "Li4CuGa3", "space_group": "P-4m2", "share_of_atoms": 0.333, "formation_energy_eV_per_atom": -0.341, "structure_is_from": "OQMD"}, {"formula": "Cu", "share_of_atoms": 0.1}, {"formula": "Li15Ge4", "space_group": "I-43d", "share_of_atoms": 0.079, "formation_energy_eV_per_atom": -0.357, "structure_is_from": "the Materials Project"}], "energy_above_that_mixture_meV_per_atom": 6}, "structure": {"cell": {"a": 4.185, "c": 5.956}, "sites": [["Li", "1a", 0, 0, 0], ["Li", "1c", 0.5, 0.5, 0.5], ["Li", "2g", 0, 0.5, 0.2537], ["Cu", "2g", 0, 0.5, 0.7453], ["Ga", "1b", 0.5, 0.5, 0], ["Ge", "1d", 0, 0, 0.5]], "relaxed_in": "r²SCAN", "before_relaxation": {"source": "a calculated one from the Open Quantum Materials Database", "space_group": "P-4m2", "cell": {"a": 4.217, "c": 5.958}, "sites": [["Li", "1a", 0, 0, 0], ["Li", "1c", 0.5, 0.5, 0.5], ["Li", "2g", 0, 0.5, 0.2507], ["Cu", "2g", 0, 0.5, 0.7489], ["Ga", "1b", 0.5, 0.5, 0], ["Ge", "1d", 0, 0, 0.5]]}}, "notes_on_the_results": {"notes": ["No moments survive from a start with parallel spins."]}, "run_times": {"relaxation_and_ground_state": ["The learned potential PET-MAD, first guess at the structure, which DFT may not use (8 atoms): 21 s on 4 vCPUs (Intel Xeon).", "r²SCAN single point, 4 runs (8 atoms): from 9 s (294 k-points, light settings) to 25 s (810 k-points) on 4 vCPUs (Intel Xeon), summing to 63 s.", "r²SCAN relaxation (8 atoms, 392 k-points, 4 steps): 21 s on 4 vCPUs (Intel Xeon).", "r²SCAN relaxation (8 atoms, 810 k-points, 4 steps): 8 s on 16 vCPUs (Intel Xeon).", "r²SCAN single point with band energies (8 atoms, 490 k-points, bands at 207 k-points): 27 s on 4 vCPUs (Intel Xeon).", "Together these used 11 vCPU-minutes."]}}